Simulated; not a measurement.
{"formula": "TiF4", "space_group": "Pnma", "property": "spin–orbit splittings at the band edges", "method": {"name": "r²SCAN with spin–orbit coupling", "program": "dft", "known_error": "In our tests on 11 semiconductors with no atom heavier than tellurium, r²SCAN's split-off energies were typically 5% under the measured ones (in Carrier and Wei, arXiv:cond-mat/0403409), while its gaps are usually too narrow, and its spin splittings have had only one test against measurement (Sakano et al., arXiv:1205.3005)."}, "notes": ["The bands, and so the gap, were made self-consistent with spin–orbit coupling, with no atom moved.", "The crystal has an inversion, which with time reversal keeps every level twofold, so no band's spins are split.", "Coordinates of k are in the reciprocal axes of the conventional cell.", "The remaining notes are on the crystal's structure and ground state.", "A real form can lie above another if it is made at high pressure or temperature. DFT can also misrank two forms, as r²SCAN puts rutile above anatase, and hcp Co above bcc.", "The gap of a halide in r²SCAN+rVV10 is typically 25 to 35% too narrow, by our tests."], "caution": "The crystal's structure or ground state is in some doubt; see the notes after the results.", "values": {"r²SCAN_gap_without_the_coupling_eV": 4.83, "r²SCAN_gap_with_the_coupling_eV": 4.83, "valence_top_at": "zone-boundary point k = (0.5, 0, 0)", "conduction_bottom_at": "Γ", "valence_spin_splitting_meV": 0, "valence_spin_splitting_coefficient_α_eV_Å": 0, "conduction_spin_splitting_meV": 0, "conduction_spin_splitting_coefficient_α_eV_Å": 0}, "structure": {"cell": {"a": 22.131, "b": 3.859, "c": 9.401}, "sites": [["Ti", "4c", 0.0732, 0.25, 0.1434], ["Ti", "4c", 0.0983, 0.25, 0.5522], ["Ti", "4c", 0.2366, 0.25, 0.297], ["F", "4c", 0.0242, 0.25, 0.6169], ["F", "4c", 0.0694, 0.25, 0.3549], ["F", "4c", 0.0895, 0.25, 0.9633], ["F", "4c", 0.1386, 0.25, 0.7114], ["F", "4c", 0.1606, 0.25, 0.1847], ["F", "4c", 0.1769, 0.25, 0.4511], ["F", "4c", 0.2715, 0.25, 0.7992], ["F", "4c", 0.2753, 0.25, 0.1348], ["F", "4c", 0.296, 0.25, 0.4189], ["F", "4c", 0.3997, 0.25, 0.0345], ["F", "4c", 0.4218, 0.25, 0.6605], ["F", "4c", 0.4943, 0.25, 0.365]], "relaxed_in": "r²SCAN+rVV10", "starting_structure": "a calculated one from the Materials Project"}, "ground_state": {"method": "r²SCAN+rVV10", "program": "dft", "energy_above_hull_meV_per_atom": 9, "magnetic_order": "none"}, "notes_on_the_results": {"notes": ["Without the coupling, neither edge is a threefold level that lies clear of the other bands, so no split-off energy is given.", "The remaining notes are on the crystal's structure and ground state.", "The crystal lies 9 meV per atom above another structure of this formula, one from our own calculations in space group P-42_1m."]}, "run_times": {"this_property": ["r²SCAN single point (60 atoms, 12 k-points): 35 s on 4 vCPUs (AMD EPYC).", "r²SCAN single point (60 atoms, 48 k-points): 28 s on 16 vCPUs (AMD EPYC).", "r²SCAN single point with band energies, 3 runs (60 atoms, 12 k-points): from 11 s (bands at 6 k-points) to 40 s (bands at 49 k-points) on 16 vCPUs (AMD EPYC), summing to 65 s.", "r²SCAN+SOC single point with band energies (60 atoms, 12 k-points, with a search for the band edges over many further k-points): 62 s on 16 vCPUs (AMD EPYC).", "Together these used 44 vCPU-minutes."]}}